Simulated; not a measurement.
{"formula": "RbMnScSe3", "space_group": "Cmcm", "property": "band gap", "method": {"name": "HSE06, without phonons or spin–orbit coupling", "program": "dft", "known_error": "In our tests on eight chalcogenides of divalent manganese, HSE06 missed the measured gap by 0.3 eV on average, and was about 1 eV too narrow in the one oxide."}, "notes": ["Whether the gap is direct is judged in the zone of the magnetic cell, which is twice as large as the crystal's primitive cell and folds its bands.", "Excitations within a partly filled d shell can absorb light far below this gap.", "The remaining notes are on the crystal's structure and ground state.", "r²SCAN+rVV10 can choose the wrong magnetic order, or give one to a crystal that really has none."], "structure": {"cell": {"a": 3.991, "b": 15.102, "c": 10.528}, "sites": [["Rb", "4c", 0, 0.2566, 0.25], ["Mn", "4c", 0, 0.5393, 0.25], ["Sc", "4a", 0, 0, 0], ["Se", "4c", 0, 0.9403, 0.25], ["Se", "8f", 0, 0.3797, 0.548]], "relaxed_in": "r²SCAN+rVV10", "starting_structure": "a calculated one, made by putting other elements into a structure from the Materials Project or the Crystallography Open Database and relaxing it with the learned potential PET-OMat"}, "values": {"band_gap_eV": 2.56, "gap_type": "direct", "least_direct_gap_eV": 2.56}, "ground_state": {"method": "r²SCAN+rVV10", "program": "dft", "energy_above_hull_meV_per_atom": 8, "band_gap_eV": 1.72, "magnetic_order": "antiferromagnetic"}, "run_times": {"this_property": ["HSE06 single point with band energies (24 atoms, 12 k-points, bands at 9 k-points, spin-polarised): 1.7 min on 32 vCPUs (Intel Xeon)."]}}